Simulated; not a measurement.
{"formula": "Sr12P6O", "space_group": "R-3", "property": "electric field gradients and quadrupole couplings", "method": {"name": "r²SCAN+rVV10", "program": "dft", "known_error": "In our tests on 74 crystals, none a known magnet or with a U, 83 quadrupole couplings lay typically 10% from the measured ones, but small ones can be far off, and in four salts with nearly degenerate d orbitals Fe's Mössbauer splittings were mostly 1.6 to 3 times too large."}, "notes": ["The gradients are for atoms at rest. Vzz is the tensor's principal value of largest size. A coupling is the size of eQVzz/h, for the isotope's tabulated quadrupole moment Q (Stone, IAEA, INDC(NDS)-0833, 2021). A site's number counts its element's sites in the structure's order.", "The gradients are those of the magnetic state, whose order, uneven filling of the orbitals or slight distortion can give a site a gradient or an asymmetry that the structure's symmetry forbids. Where it makes a site's atoms differ, the largest is given. An NQR line leaves out the hyperfine field of that order, which would split it.", "The remaining notes are on the crystal's structure and ground state.", "r²SCAN+rVV10 can give a metal moments that are too large, or that the real one lacks, and can choose the wrong order."], "caution": "Some of these results are doubtful; see the notes after them.", "structure": {"cell": {"a": 13.003, "c": 12.385}, "sites": [["Sr", "18f", 0.0325, 0.2122, 0.3962], ["Sr", "18f", 0.047, 0.1915, 0.8839], ["P", "18f", 0.0556, 0.2805, 0.6501], ["O", "3a", 0, 0, 0]], "relaxed_in": "r²SCAN+rVV10", "starting_structure": "a calculated one from the Alexandria database"}, "values": {"sites": {"Sr1": {"Vzz_1e21_V_per_m2": 4.77, "asymmetry": 0.5, "isotope": "87Sr", "quadrupole_coupling_size_MHz": 35.2, "highest_NQR_line_MHz": 5.74}, "Sr2": {"Vzz_1e21_V_per_m2": 5.06, "asymmetry": 0.33, "isotope": "87Sr", "quadrupole_coupling_size_MHz": 37.3, "highest_NQR_line_MHz": 6.17}, "P": {"Vzz_1e21_V_per_m2": -1.79, "asymmetry": 0.9}, "O": {"Vzz_1e21_V_per_m2": -1.09, "asymmetry": 0.0, "Vzz_axis": "along c", "isotope": "17O", "quadrupole_coupling_size_MHz": 0.673, "highest_NQR_line_MHz": 0.202}}}, "ground_state": {"method": "r²SCAN+rVV10", "program": "dft", "energy_above_hull_meV_per_atom": 121, "magnetic_order": "ferromagnetic", "kind_of_order_is_decided_in_this_method": false}, "notes_on_the_results": {"notes": ["By Löwdin's projections, O's p orbital along the axis of Vzz holds 1.68 electrons, and the two across it 1.67 each on average. These counts move charge from anions to cations, so they compare only between sites with like neighbours, and to about 0.03 electron. In our tests an imbalance of under 0.2 electron followed the gradient poorly.", "At Sr1, Sr2 and P, a coarser mesh of k-points may change the gradient by up to a quarter, or by 0.04 × 10²¹ V/m² where it is small.", "Where the asymmetry is near 1, Vzz's sign and axis say little.", "The remaining notes are on the crystal's structure and ground state.", "The magnetic order is undecided, since a rougher run with opposed spins, which are slight within the atomic spheres, ended near or below parallel spins and wasn't followed up."]}, "run_times": {"this_property": ["r²SCAN+rVV10 single point with electric field gradients, 2 runs (19 atoms, spin-polarised): 81 s (160 k-points) and 3.4 min (325 k-points) on 16 vCPUs (Intel Xeon).", "r²SCAN+rVV10 single point (19 atoms, 160 k-points, spin-polarised): 53 s on 16 vCPUs (AMD EPYC).", "Together these used 90 vCPU-minutes."]}}